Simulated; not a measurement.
{"formula": "CrMnAs", "space_group": "P-62m", "property": "magnetocrystalline anisotropy and orbital moments", "method": {"name": "r²SCAN with spin–orbit coupling, in the projected form, by second variation, summed by tetrahedra, without the spins' canting", "program": "dft", "known_error": "On 20 ferromagnetic metals in our tests, given their measured structures and orders, it had the measured easy direction for 16 and the anisotropy constant within a factor of two for 10, but another order can reverse its sign. r²SCAN has no unique form for spins that can tilt. On 60 random magnets with small cells, in the DFT code but with smearing, older PAW data and coarser k-meshes, the spin–orbit part in its multicollinear form, which we trust less, differed from the projected form's by a median of 21%, and had the other sign for 6."}, "notes": ["In the calculated order, spins are parallel out to 2.95 Å, and opposed in all of the Cr–Mn pairs at 2.97 Å and in none of the Cr–Cr pairs at 3.50 Å. The real crystal's pattern can be another.", "The anisotropy is for 0 K, and includes the dipolar energy. We haven't tested the orbital moments against measurements.", "An element's sites are numbered as they come in the structure.", "The remaining notes are on the crystal's structure and ground state.", "r²SCAN puts the magnetic metals Cr, Fe and Co too low in energy beside many of their compounds, so one that has been made can seem unstable, most of all where that element is among its competing phases.", "r²SCAN can give a metal moments that are too large, or that the real one lacks, and can choose the wrong order.", "r²SCAN's large moments on Cr or Mn made several metals' volumes over 5% too large in our tests."], "caution": "The crystal's structure or ground state is in some doubt; see the notes after the results.", "values": {"anisotropy_constant_MJ_per_m3": 0.017, "anisotropy_energy_meV_per_magnetic_atom": 0.0026, "easy_axis": "c", "direction_is_clear_of_the_k_point_error": true, "orbital_moments_μB": {"spins along c": {"Cr": -0.01, "Mn": 0.019}, "spins along a": {"Cr": -0.009, "Mn": 0.015}}}, "structure": {"cell": {"a": 6.574, "c": 3.801}, "sites": [["Cr", "3f", 0.394, 0, 0], ["Mn", "3g", 0.7412, 0, 0.5], ["As", "1a", 0, 0, 0], ["As", "2d", "1/3", "2/3", 0.5]], "relaxed_in": "r²SCAN", "starting_structure": "a guess, made by putting other elements into another crystal's structure, and relaxing or resizing it with learned potentials"}, "ground_state": {"method": "r²SCAN", "program": "dft", "energy_above_hull_meV_per_atom": 34, "magnetic_order": "ferrimagnetic"}, "notes_on_the_results": {"notes": ["Spin–orbit coupling is added to the collinear state by second variation. In r²SCAN the spin moments within atomic spheres are Cr 3.52, Mn −3.61, As1 −0.06, As2 −0.04 μB. The magnetic atoms are taken to be those of Cr and Mn.", "The easy axis is c. Spins at right angles to it, along a, cost 0.0026 meV per magnetic atom more, so K = 0.0174 MJ/m³, to within about 0.0049 from the k-points and how they are summed.", "In meV per magnetic atom, the energy along a less that along c is made of +0.0325 from spin–orbit coupling in second variation with smearing, +0.0014 from removing the smearing and −0.0314 from the dipolar fields between the atoms (without a sample's shape). Half the change in each element's spin–orbit energy is Cr +0.0059, Mn +0.0504, As −0.0238. That splits what two elements cause together equally between them, and would add up to the first part if second order were exact.", "Orbital moments are means over a site's atoms, projected on orthogonalised (Löwdin) atomic orbitals, in second variation, and positive where parallel to the atom's spin.", "The dipolar part is summed over the spin density of the run without spin–orbit coupling. It leaves out each atom's field on itself, taking an atom to be all the points that lie nearest to it. With touching spheres as the atoms, it would be −0.0311 meV per magnetic atom, in place of −0.0314.", "In its projected form, r²SCAN sees the spin density only along the direction that is being tested, so a tilt of the spins away from that direction has no exchange field. Symmetry lets the spins cant when they lie along some of these directions. The projected form leaves out the energy of that canting, which can exceed the whole anisotropy, and reverse its sign.", "The finest k-mesh has 2,880 points. The directions' energies are summed on it by tetrahedra, which have no smearing but converge more slowly with the k-mesh. The density, the spin and orbital moments and the elements' shares have a Gaussian smearing of 0.1 eV. The PAW data and the cutoff, of 528 eV, are the defaults of the DFT code.", "The remaining notes are on the crystal's structure and ground state.", "Another structure of this formula, one from the Materials Project in space group P4/nmm, lies 6 meV per atom below the crystal."]}, "run_times": {"this_property": ["r²SCAN single point (9 atoms, 360 k-points, spin-polarised): 37 s on 4 vCPUs (Intel Xeon).", "NumPy and SciPy, dipolar sum over the spin density: 5 s on 4 vCPUs (Intel Xeon).", "r²SCAN single point with force-theorem magnetic anisotropy, continued from the converged state (9 atoms, 360 k-points, 2,880-point k-mesh for the non-self-consistent bands, spin-polarised): 4.4 min on 4 vCPUs (Intel Xeon).", "Together these used 20 vCPU-minutes."]}}